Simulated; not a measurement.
{"formula": "ScB2", "space_group": "P6/mmm", "property": "the elastic constants, and the bulk, shear and Young's moduli", "method": {"name": "small strains, starting from the crystal as relaxed in optB88-vdW", "program": "VASP 6.6.1", "run_in": "optB88-vdW", "as_run": ["VASP strained the relaxed crystal, in optB88-vdW."], "in_general": "The cell is strained slightly along each independent direction, its atoms are relaxed, and the elastic constants are read from the stresses, in the ground state's own method and magnetic order. The moduli are Hill's means for a dense polycrystal at 0 K. They say how a perfect crystal gives at first, and nothing of when it yields or breaks. Our DFT code, VASP or ABINIT gives the forces and stresses, and our own scripts fit the constants to them. Outside our DFT code they also relax the atoms, and they correct VASP's stress for its cutoff."}, "notes": ["VASP strained the relaxed crystal, in optB88-vdW."], "structure": {"cell": {"a": 3.139, "c": 3.526}, "sites": [["Sc", "1a", 0, 0, 0], ["B", "2d", "1/3", "2/3", 0.5]], "relaxed_in": "optB88-vdW", "starting_structure": "a measured one from the Crystallography Open Database"}, "values": {"bulk_modulus_in_GPa": 192, "shear_modulus_in_GPa": 193, "Young's_modulus_in_GPa": 433}, "notes_on_the_results": {"notes": ["Elastic constants in GPa (atoms relaxed under strains of about 2%, x along a and y in the plane of a and b): C₁₁ = 490, C₁₂ = 51.0, C₁₃ = 69.4, C₃₃ = 375, C₄₄ = 181.", "A polycrystal, by Hill's mean: bulk modulus 192 GPa, shear modulus 193 GPa, Young's modulus 433 GPa, Poisson's ratio 0.12."]}, "run_times": {"this_calculation": ["The learned potential PET-OMat, finite-difference Hessian to precondition DFT's relaxation, 4 runs (3 atoms): 1 to 10 s each on 4 vCPUs (AMD EPYC), summing to 22 s.", "VASP, optB88-vdW relaxation in a fixed cell for the elastic constants, 4 runs (3 atoms, 11,109 k-points): from 46 s (1 step) to 4.5 min (2 steps) on 16 vCPUs, summing to 9.7 min.", "Together these used 2.6 vCPU-hours."]}}